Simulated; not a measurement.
{"formula": "Sc2Ti3Ge4", "space_group": "P2_1/c", "property": "Bader charges", "method": {"name": "r²SCAN, with Bader's analysis of the density", "program": "our DFT code", "known_error": "In our tests on over 100 crystals, our DFT code's and VASP's mean charges of an element differed by 0.01 e in the median, and by about 0.3 e at most, in perchlorates, where our DFT code's match a calculation with all the electrons."}, "notes": ["Sites are numbered by element in the order of the structure's list, and are given only where an element's atoms differ by 0.05 e or more.", "A Bader charge is not an oxidation state: in a salt it's usually smaller, and in an alloy it also counts how the atoms share the space.", "Our own script averages the atoms' charges, and gives any maximum of the density on a bond between two like atoms of a non-metal or metalloid to those atoms.", "Electrons between the atoms, as in an electride, count as an atom's unless the density has a maximum there."], "caution": "The crystal's structure or ground state is in some doubt; see the notes after the results.", "structure": {"cell": {"a": 6.981, "b": 6.984, "c": 6.785, "beta": 109.83}, "sites": [["Sc", "4e", 0.3106, 0.1733, 0.44], ["Ti", "2a", 0, 0, 0], ["Ti", "4e", 0.2476, 0.6748, 0.2543], ["Ge", "4e", 0.0113, 0.1328, 0.6375], ["Ge", "4e", 0.4185, 0.5362, 0.6514]], "relaxed_in": "r²SCAN", "starting_structure": "a calculated one from the Alexandria database"}, "values": {"mean_charges_e": {"Sc": 1.51, "Ti": 1.21, "Ge": -1.66}, "charges_of_unlike_sites_e": {"Ti1": 1.17, "Ti2": 1.23, "Ge1": -1.63, "Ge2": -1.69}, "mean_basin_volumes_Å3": {"Sc": 11.7, "Ti": 11.4, "Ge": 24.5}}, "ground_state": {"method": "r²SCAN", "program": "our DFT code", "energy_above_hull_meV_per_atom": 0, "magnetic_order": "ferromagnetic"}, "notes_on_the_results": {"notes": ["The remaining notes are on the crystal's structure and ground state.", "DFT often gives a metal weak moments that the real one lacks, so this one's may not be real."]}, "run_times": {"this_property": ["Our DFT code, r²SCAN single point with Bader charges (18 atoms, 320 k-points, spin-polarised): 2.0 min on 16 vCPUs (AMD EPYC)."]}}